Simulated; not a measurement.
{"formula": "TlPbMnCl5", "space_group": "C2/c", "property": "refractive index and optical absorption", "method": {"name": "r²SCAN+U+rVV10 by independent particles, moved to HSE06's gap, without excitons, local fields, phonons or spin–orbit coupling", "program": "dft", "known_error": "We have no test on magnets, and in our tests on 54 other crystals with direct gaps over 1.2 eV, it missed the refractive index measured below the gap by 3% on average."}, "notes": ["In a magnet one shift for all transitions is crude, and those within an ion's own shell, which colour many such crystals, are missing. If p, d or f levels of Tl and Pb form a band edge, spin–orbit coupling mixes them, which can brighten a weak or forbidden transition, though not one that parity forbids.", "Spin–orbit coupling, which is left out, narrows the band gap by an estimated 0.47 eV, and may move the onsets by as much.", "The onsets share the error of HSE06's gap. In our tests on 44 magnetic insulators of 3d metals, HSE06 missed the measured gap, mostly an edge of absorption, by 0.7 eV on average, and was usually too wide.", "Coordinates of k are in the reciprocal axes of the conventional cell.", "The remaining notes are on the crystal's structure and ground state.", "In our tests on five chlorides and bromides, the gap in r²SCAN with a U was up to 1.5 eV too narrow.", "With spin–orbit coupling a gap in r²SCAN+U+rVV10 is usually too narrow, so it needn't be nearer the real one than the gap without.", "r²SCAN+U+rVV10 can choose the wrong magnetic order, or give one to a crystal that really has none."], "structure": {"cell": {"a": 8.904, "b": 12.398, "c": 9.683, "beta": 112.3}, "sites": [["Tl", "4e", 0, 0.355, 0.25], ["Pb", "4a", 0, 0, 0], ["Mn", "4e", 0, 0.6815, 0.25], ["Cl", "4e", 0, 0.111, 0.25], ["Cl", "8f", 0.1311, 0.2085, 0.63], ["Cl", "8f", 0.1707, 0.4271, 0.9521]], "relaxed_in": "r²SCAN+U+rVV10 (U = 1.7 eV on Mn)", "starting_structure": "a calculated one from the Alexandria database"}, "values": {"refractive_index_at_long_wavelengths": 1.88, "electronic_permittivity": 3.54, "refractive_index_at_589_nm": 1.93, "refractive_index_at_589_nm_by_polarisation": {"nearly perpendicular to the ab plane": 1.91, "at 10° from a": 1.93, "along b": 1.96}, "birefringence_at_long_wavelengths": 0.05, "birefringence_at_589_nm": 0.056, "abbe_number": 24, "onset_of_direct_absorption_at_1_per_μm_eV": 4.78, "onset_above_band_gap_eV": 0.19, "onset_of_direct_absorption_at_10_per_μm_eV": 4.93, "direct_absorption_at_589_nm_per_μm": 0, "efficiency_of_an_ideal_solar_cell_0.5_μm_thick_by_direct_absorption_percent": 0.0}, "ground_state": {"method": "r²SCAN+U+rVV10", "program": "dft", "energy_above_hull_meV_per_atom": 96, "magnetic_order": "antiferromagnetic"}, "notes_on_the_results": {"notes": ["Every transition is moved up by 0.67 eV, which makes the least direct gap 4.78 eV, as in HSE06. The band gap in HSE06 is 4.59 eV, and without phonons nothing is absorbed between the two.", "The transition across r²SCAN+U+rVV10's least direct gap, at the zone-boundary point k = (0.5, 0.5, −0.5), is weak: its Kane energy 2|p|²/m is 0.66 eV, as a mean over polarisations. The first transition at that point whose mean Kane energy is 1 eV or more lies 0.47 eV higher.", "The polarisations' onsets lie close together: their spread, from where one reaches 1 per μm to where all do, is 0.06 eV.", "Up to 12 eV, the mean ε₂, smoothed by 0.1 eV, has a peak of 5.7 at 7.0 eV."]}, "run_times": {"this_property": ["HSE06 single point with band energies (16 atoms, 18 k-points, bands at 5 k-points, spin-polarised): 2.3 min on 16 vCPUs (Intel Xeon).", "r²SCAN+U+rVV10 single point with independent-particle optics (16 atoms, 84 k-points, 174 bands, k·p interpolation between the k-points, spin-polarised): 2.6 min on 16 vCPUs (Intel Xeon).", "r²SCAN+U+rVV10 single point with independent-particle optics (16 atoms, 84 k-points, 1 k-point for the optics, 52 empty bands, spin-polarised): 2.0 min on 16 vCPUs (Intel Xeon).", "Together these used 1.8 vCPU-hours."]}}